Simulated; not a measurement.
{"material": "perovskite SrTiO₃ with 1 C for Ti in 8 formula units, stress-free", "wanted": "its permittivity, soft modes and gap, as a capacitor's dielectric", "series": ["perovskite SrTiO₃ with 1 M for Ti in 8 formula units, stress-free: M changes", "perovskite SrTiO₃ with n times 1 C for Ti, in the lowest arrangement found, stress-free: the share changes", "perovskite SrTiO₃ with n times 1 C for Ti, with its cations in a quasi-random order, stress-free: the share changes", "perovskite ATiO₃ with 1 C for Ti in 8 formula units, stress-free: A changes", "perovskite SrMO₃ with 1 C for M in 8 formula units, stress-free: M changes"], "method": "Plane-wave PAW DFT in VASP 6.6.1 (a patched build, r10), at 0 K and without spin, in a neutral periodic cell, Sr₈Ti₇CO₂₄. It has a cutoff of 600 eV, mostly the GW potentials, a correction for Pulay stress, and 8 k-points, moved a quarter of a step off Γ. The learned potential PET-MAD searched for distortions from 34 shaken starts, and PBEsol relaxed its lowest 2 minima and went on from the lowest. Each functional relaxed the atoms and the lattice itself, and went on downhill wherever a vibration at Γ was unstable, alone or with a strain, whose stiffness was taken from the learned potential. So only distortions with this cell's period were tried. Force constants are by central differences: along all 117 directions in PBEsol, and along the soft and polar ones (23 in r²SCAN+rVV10 and 30 in the LDA) in the others, with PBEsol's between the rest. Optical permittivities and Born charges are by perturbation theory, which VASP doesn't have for meta-GGAs. So each permittivity that is labelled r²SCAN+rVV10 has that functional's structure and forces, but PBEsol's optical part and Born charges on that structure. For fields of 1 MV/cm, the atoms are relaxed at fixed strain under the field's forces on their zero-field Born charges, with the symmetry that the field leaves. Gaps are on a finer mesh through Γ. A hybrid's is for the r²SCAN+rVV10 structure, as PBEsol's gap there plus the hybrid's change from it on a coarse mesh. The dielectric-dependent hybrid is PBE0 with its share of exact exchange set to 1 over PBEsol's mean optical permittivity there.", "definitions": "Permittivities are relative and at fixed strain, for one domain with classical ions at 0 K, and have no part from moving walls, hopping defects or carriers. a, b and c are the conventional axes of the ideal perovskite structure, as this cell deforms them. Where it shears them, values along a, b and c are along the three perpendicular directions that lie nearest to them. A mean is a third of the trace. A numerical range is for every force constant being 0.1 eV/Å² stiffer or softer, and a permittivity is given as over a value where a direction that carries a dipole is too flat to resolve. The permittivity between two fields is the change in electric displacement over the change in field, each applied to the relaxed cell. An axis's soft mode is the lowest transverse vibration that gives at least a tenth of the ions' permittivity along it, or else the one that gives most. Where several give about a tenth, a slight change in the forces can change which that is. A negative frequency is an imaginary one. A polar distortion is one that allows a polarisation which the ions on their ideal sites wouldn't, and may be only a dopant's off-centring. Shifts are from the nearest ideal sites, less the anions' mean shift. Their polarisation has no part from the electrons, and includes that of the atoms that move around a dopant or vacancy, which isn't ferroelectricity. Space groups hold within 0.012 Å, and coordinations are Hoppe's effective ones. A cell's framework is the bonds of the cations on Ti's sites, up to 1.3 times each one's mean length. The cell counts as its phase while it keeps most of the ideal framework's bonds, gains few others, and keeps roughly its shape, so it may be tilted, distorted, or rebuilt around a dopant.", "known_errors": ["Against measurements, where the first method is judged by marks that were set beforehand. In these checks alone, a cell with any polar distortion counts as having a 1/ε of 0, since none of the measured crystals is ferroelectric.", "1/ε of titanates and KTaO₃ at room temperature, in r²SCAN+rVV10, PBEsol and the LDA: 5 values are off by a mean 46%, 61% and 32%, or with signs −43%, −61% and −12% (mark 20%). That misses. Scored again afterwards, with each polar cell's own permittivity: 5 values are off by a mean 36%, 42% and 32%, or with signs −33%, −41% and −12%.", "1/ε of rutile, titanates and BaZrO₃ under 50 K, in r²SCAN+rVV10, PBEsol and the LDA: 6 values are off by a mean 32%, 49% and 31%, or with signs −27%, −49% and −2.7% (mark 20%). That misses.", "1/ε between undoped oxides or their axes, in r²SCAN+rVV10, PBEsol and the LDA: 20 changes are off by 23%, 24% and 26% of their mean size (mark 50%); the sign is right in 20, 20 and 20 of 20 (mark 80%). That passes. Scored again afterwards, with each polar cell's own permittivity: 20 changes are off by 24%, 26% and 26% of their mean size; the sign is right in 20, 19 and 20 of 20.", "1/ε with doping or alloying, in rutile, perovskites and MgO, where Al in rutile has only a sign, in r²SCAN+rVV10, PBEsol and the LDA: 7 changes are off by 132%, 122% and 136% of their mean size (mark 50%); the sign is right in 8, 5 and 7 of 10 (mark 80%). That misses. Scored again afterwards, with each polar cell's own permittivity: 7 changes are off by 62%, 72% and 63% of their mean size; the sign is right in 8, 6 and 7 of 10.", "Whether a crystal, alloy or strained film is ferroelectric when cold, in r²SCAN+rVV10, PBEsol and the LDA: it's right in 17, 15 and 17 of 19 (mark 80%). That passes.", "SrTiO₃'s permittivity between ±1 MV/cm at room temperature, from a fit that is probably extrapolated, and which of two directions in rutile a field lowers more, in r²SCAN+rVV10, PBEsol and the LDA: 1 value is off by 39%, 54% and 17%, or with signs 39%, 54% and 17% (mark 30%); the sign is right in 1, 1 and 1 of 1 (mark 100%). That misses.", "Undoped oxides' soft modes at room temperature, in r²SCAN+rVV10, PBEsol and the LDA: 11 values are off by a mean 17%, 27% and 15%, or with signs −14%, −27% and −9% (mark 15%). That misses.", "Undoped oxides' lattice constants at room temperature, in r²SCAN+rVV10, PBEsol and the LDA: 12 values are off by a mean 0.2%, 0.3% and 1.2%, or with signs −0.2%, −0.3% and −1.2% (mark 0.5%). That passes.", "Undoped oxides' optical permittivity, which for the first method is PBEsol's on its structure, in r²SCAN+rVV10, PBEsol and the LDA: 7 values are off by a mean 15%, 16% and 15%, or with signs 15%, 16% and 15% (mark 10%). That misses.", "Undoped oxides' gaps, mostly optical ones, in HSE06, the dielectric-dependent hybrid, r²SCAN+rVV10, PBEsol and the LDA: 18 values are off by a mean 8%, 6%, 29%, 42% and 40%, or with signs −2.6%, 3.0%, −29%, −42% and −40% (mark 10%); 11 changes are off by 38%, 20%, 38%, 48% and 43% of their mean size (mark 50%); the sign is right in 10, 11, 10, 9 and 10 of 11 (mark 80%). That passes.", "Undoped SrTiO₃ is slightly ferroelectric here in r²SCAN+rVV10 and PBEsol, but not in the LDA, so a change that undoes this can raise its permittivity. The real crystal isn't polar even when cold, because of its ions' quantum motion, which is left out here.", "A ferroelectric cell's permittivity is that of one frozen domain. So a dopant or strain that makes it more polar can lower it here, and yet raise it at room temperature, by bringing the Curie point nearer. No such permittivity has a check against measurements.", "A finer k-mesh moved a soft mode's force constant by up to 0.1 eV/Å² in rutile, anatase and SrTiO₃, which is about 3% of a permittivity of 100, and 30% of one of 1,000. Equivalent axes can differ by as much. Four cases were repeated whole on finer meshes, which moved their gaps by under 1%.", "In the first 63 repeats in Quantum ESPRESSO, with other potentials, PBEsol's 1/ε differed by a median 3%. Soft crystals differed more: KTaO₃'s permittivity was about 330 here and 2,500 there, and BaO's 109 and 75.", "A doped cell is one arrangement, and not an average over them. So the arrangement, and the cell's shape, can decide the sign of a change, and of a trend with the share.", "The learned potential slightly favours polar forms. Of the first 135 cells that were searched again from another seed, two ended lower, by 1 and 4 meV per formula unit. "], "doubts": ["Some of these results are doubtful; see the notes after them."], "static_permittivity_along_a_b_c": {"r²SCAN+rVV10": [101, 114, 90.6], "PBEsol": [96.5, 147, 88.1], "LDA": [98.0, 103, 77.1]}, "mean_static_permittivity": {"r²SCAN+rVV10": 102, "PBEsol": 111, "LDA": 92.6}, "principal_static_permittivities": {"r²SCAN+rVV10": [75.2, 110, 121], "PBEsol": [75.1, 105, 152], "LDA": [71.6, 92.9, 113]}, "optical_permittivity_along_a_b_c": {"PBEsol on the r²SCAN+rVV10 structure": [5.41, 5.44, 5.4], "PBEsol": [5.39, 5.44, 5.37], "LDA": [5.49, 5.51, 5.44]}, "along b (the most polarisable axis in PBEsol)": {"static_permittivity's_numerical_range": {"r²SCAN+rVV10": [106, 131], "PBEsol": [133, 178], "LDA": [96.1, 113]}, "permittivity_between_fields_of_±1_MV_per_cm": {"r²SCAN+rVV10": 105, "PBEsol": 114, "LDA": 91.1}, "polarisation_gained_in_each_field_uC_per_cm2": {"r²SCAN+rVV10": [11.34, 7.16], "PBEsol": [11.43, 8.59], "LDA": [8.29, 7.67]}, "energy_stored_in_each_field_J_per_cm3": {"r²SCAN+rVV10": [5.21, 3.25], "PBEsol": [4.98, 3.81], "LDA": [3.9, 3.62]}}, "soft_mode_along_a_b_c_per_cm": {"r²SCAN+rVV10": [32, 73, 151], "PBEsol": [44, 89, 94], "LDA": [109, 109, 100]}, "its_share_of_the_ions'_permittivity": {"r²SCAN+rVV10": [0.11, 0.11, 0.2], "PBEsol": [0.11, 0.24, 0.12], "LDA": [0.12, 0.12, 0.1]}, "the_cell's_lowest_and_highest_optical_vibration_per_cm": {"PBEsol": [39, 1415]}, "gap_eV": {"r²SCAN+rVV10": 2.51, "PBEsol": 2.14, "LDA": 2.1, "HSE06": 3.66, "dielectric-dependent hybrid": 3.8}, "dielectric-dependent_hybrid's_share_of_exact_exchange": 0.185, "space_group": {"r²SCAN+rVV10": "P1, with a polar distortion", "PBEsol": "P1, with a polar distortion", "LDA": "P1, with a polar distortion"}, "a_b_c_A": {"r²SCAN+rVV10": [3.911, 3.909, 3.903], "PBEsol": [3.911, 3.899, 3.9], "LDA": [3.867, 3.865, 3.855]}, "angles_deg": {"r²SCAN+rVV10": [90.8, 90.5, 89.3], "PBEsol": [90.9, 90.5, 89.2], "LDA": [90.8, 90.4, 89.2]}, "volume_per_formula_unit_A3": {"r²SCAN+rVV10": 59.64, "PBEsol": 59.45, "LDA": 57.61}, "mean_polar_shift_of_Ti_along_a_b_c_A": {"r²SCAN+rVV10": [-0.08, -0.065, 0.068], "PBEsol": [-0.09, -0.058, 0.076], "LDA": [-0.069, -0.051, 0.066]}, "polarisation_of_the_ions'_shifts_by_formal_charges_uC_per_cm2": {"r²SCAN+rVV10": 32.8, "PBEsol": 34.0, "LDA": 31.6}, "mean_angle_at_the_anions_that_join_octahedra_deg": {"r²SCAN+rVV10": 168.3, "PBEsol": 167.1, "LDA": 166.7}, "what_explains_them_in_r²SCAN+rVV10": {"by_element": {"Sr": {"mean_bond_A": 2.732, "shortest_bond_A": 2.498, "coordination": 11.1, "largest_shift_A": 0.34, "mean_PBEsol_born_charge_along_a_b_c_e": [2.57, 2.57, 2.54]}, "Ti": {"mean_bond_A": 1.925, "shortest_bond_A": 1.718, "coordination": 5.3, "largest_shift_A": 0.18, "mean_PBEsol_born_charge_along_a_b_c_e": [6.23, 6.29, 6.28]}, "C": {"mean_bond_A": 1.288, "shortest_bond_A": 1.286, "coordination": 3.0, "largest_shift_A": 1.07, "mean_PBEsol_born_charge_along_a_b_c_e": [2.88, 2.62, 2.17]}, "O": {"largest_shift_A": 0.47, "mean_PBEsol_born_charge_along_a_b_c_e": [-2.79, -2.8, -2.77]}}, "framework's_bonds": {"ideal": 48, "lost": 3, "new": 0}, "valence_edge": {"over_the_mean_potential_at_the_oxygen_cores_eV": 122.34, "elements'_shares": {"O": 0.98}}, "conduction_edge": {"over_the_mean_potential_at_the_oxygen_cores_eV": 124.85, "elements'_shares": {"Ti": 0.94}}}, "changes": {"from": "perovskite SrTiO₃, stress-free", "1000 over the mean static permittivity": {"r²SCAN+rVV10": 8.3, "PBEsol": 5.9, "LDA": 9.3, "methods_agree_on_the_sign": "yes"}, "the permittivity between fields of ±1 MV/cm along the most polarisable axis": {"r²SCAN+rVV10": -134.0, "PBEsol": -153.0, "LDA": -103.9, "methods_agree_on_the_sign": "yes"}, "the gap, in eV": {"r²SCAN+rVV10": 0.13, "PBEsol": 0.02, "LDA": 0.12, "HSE06": 0.17, "dielectric-dependent hybrid": 0.38, "methods_agree_on_the_sign": "too close to tell"}}, "r²SCAN+rVV10_structure": {"cell_A": [[7.822, 0.05, -0.037], [0.049, 7.817, -0.053], [-0.037, -0.053, 7.805]], "fractional_positions": {"Sr": "0.9791 0.9799 0.0179; 0.9983 0.9998 0.5040; 0.9999 0.4999 0.0020; 0.0047 0.4971 0.5022; 0.5036 0.9960 0.0061; 0.4934 0.0093 0.5078; 0.4945 0.4951 0.9933; 0.4899 0.4977 0.5009", "Ti": "0.2442 0.2455 0.2607; 0.2470 0.7515 0.2499; 0.2458 0.7388 0.7502; 0.7500 0.2488 0.2505; 0.7381 0.2503 0.7491; 0.7421 0.7433 0.2576; 0.7493 0.7495 0.7516", "C": "0.1908 0.1794 0.8361", "O": "0.2641 0.2570 0.9633; 0.0018 0.2539 0.2175; 0.2489 0.0017 0.2214; 0.2321 0.2374 0.4807; 0.0417 0.2291 0.7849; 0.2556 0.0383 0.7775; 0.2424 0.7444 0.9963; 0.0008 0.7479 0.2572; 0.2552 0.5023 0.2484; 0.2598 0.7819 0.4965; 0.0019 0.7723 0.7402; 0.2452 0.5197 0.7257; 0.7402 0.2442 0.9959; 0.5027 0.2490 0.2543; 0.7530 0.0003 0.2560; 0.7867 0.2577 0.4964; 0.5205 0.2696 0.7211; 0.7506 0.0031 0.7396; 0.7558 0.7547 0.9982; 0.5005 0.7534 0.2400; 0.7479 0.5002 0.2411; 0.7412 0.7413 0.4986; 0.5022 0.7565 0.7553; 0.7785 0.5023 0.7539"}}, "notes_on_the_results": {"doubts": ["In r²SCAN+rVV10, PBEsol and the LDA the cell is polar, so its permittivity may be a frozen ferroelectric's, and far from that at room temperature."]}, "run_times": ["a search with the learned potential PET-MAD (40 atoms): 440 s on 16 vCPUs (AMD EPYC).", "PBEsol relaxation in VASP, 3 runs (40 atoms): 293 to 864 s each on 32 vCPUs (AMD EPYC, Intel Xeon).", "PBEsol forces on displaced atoms in VASP, 13 runs (40 atoms): 1,070 to 2,674 s each on 32 vCPUs (AMD EPYC, Intel Xeon).", "r²SCAN+rVV10 relaxation in VASP, 3 runs (40 atoms): 724 to 1,846 s each on 32 vCPUs (AMD EPYC, Intel Xeon).", "PBEsol permittivity and Born charges by perturbation theory in VASP, 2 runs (40 atoms): 1,119 to 1,769 s each on 32 vCPUs (AMD EPYC).", "r²SCAN+rVV10 forces on displaced atoms in VASP, 10 runs (40 atoms): 805 to 1,719 s each on 32 vCPUs (AMD EPYC, Intel Xeon).", "r²SCAN+rVV10 relaxation under constant forces in VASP, 6 runs (40 atoms): 834 to 1,727 s each on 32 vCPUs (AMD EPYC, Intel Xeon).", "r²SCAN+rVV10 levels on a fine mesh in VASP (40 atoms): 991 s on 32 vCPUs (AMD EPYC).", "PBEsol relaxation under constant forces in VASP, 2 runs (40 atoms): 612 to 706 s each on 32 vCPUs (AMD EPYC).", "PBEsol levels on a fine mesh in VASP, 2 runs (40 atoms): 851 to 955 s each on 32 vCPUs (AMD EPYC, Intel Xeon).", "LDA relaxation in VASP (40 atoms): 1,019 s on 32 vCPUs (AMD EPYC).", "LDA forces on displaced atoms in VASP, 7 runs (40 atoms): 311 to 1,649 s each on 32 vCPUs (AMD EPYC, Intel Xeon).", "LDA permittivity and Born charges by perturbation theory in VASP (40 atoms): 1,883 s on 32 vCPUs (Intel Xeon).", "LDA relaxation under constant forces in VASP, 2 runs (40 atoms): 331 to 784 s each on 32 vCPUs (AMD EPYC, Intel Xeon).", "LDA levels on a fine mesh in VASP (40 atoms): 394 s on 32 vCPUs (AMD EPYC).", "HSE06 single point in VASP (40 atoms): 945 s on 32 vCPUs (AMD EPYC).", "dielectric-dependent hybrid single point in VASP (40 atoms): 892 s on 32 vCPUs (AMD EPYC)."]}